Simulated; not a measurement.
{"formula": "BaLaCrTiO6", "space_group": "Pmma", "property": "magnetic ground state among collinear orders", "method": {"name": "r²SCAN+U (U = 1 eV on Cr and 1.4 eV on Ti)", "program": "dft", "known_error": "On oxides and halides with a U in our tests, it told rightly whether a magnet has a net moment or is an antiferromagnet in 158 of 184, missed measured ordered moments by 0.3 μB on average, and gave an order to 10 of 11 that really have none. Its competing phases and elements may have used any of our builds. Put on one zero, their energies agreed within 0.13 meV per atom in nine of ten, but about one magnetic run in fifty ended in another state."}, "notes": ["The moments are spins alone, and a site's is that within a sphere whose radius is about 0.4 of its atom's shortest bond.", "A label such as Cr1 counts that element's sites, in the structure's order.", "In our tests on oxides, the gap in r²SCAN with a U missed measured ones by 0.5 eV on average, and was about as often too wide as too narrow."], "caution": "Some of these results are doubtful; see the notes after them.", "structure": {"cell": {"a": 5.591, "b": 3.937, "c": 22.189}, "sites": [["Ba", "2e", 0.25, 0, 0.064], ["Ba", "2e", 0.25, 0, 0.8072], ["La", "2e", 0.25, 0, 0.3188], ["La", "2e", 0.25, 0, 0.5617], ["Cr", "2f", 0.25, 0.5, 0.4392], ["Cr", "2f", 0.25, 0.5, 0.6831], ["Ti", "2f", 0.25, 0.5, 0.1929], ["Ti", "2f", 0.25, 0.5, 0.9357], ["O", "2b", 0, 0.5, 0], ["O", "2d", 0, 0.5, 0.5], ["O", "2e", 0.25, 0, 0.1953], ["O", "2e", 0.25, 0, 0.4382], ["O", "2e", 0.25, 0, 0.6783], ["O", "2e", 0.25, 0, 0.9357], ["O", "4j", 0.0001, 0.5, 0.3778], ["O", "4j", 0.0006, 0.5, 0.8717], ["O", "4j", 0.0134, 0.5, 0.2566]], "relaxed_in": "r²SCAN+U (U = 1 eV on Cr and 1.4 eV on Ti)", "starting_structure": "a calculated one from the Materials Project"}, "values": {"magnetic_order": "antiferromagnetic", "kind_of_order_is_decided_in_this_method": true, "net_moment_μB_per_formula_unit": 0.0, "site_moments_μB": {"Cr1": [2.33, -2.33], "Cr2": [2.33, -2.33]}, "list_of_orders": [{"order": "the ground state's order (spins opposed in all of the Cr1–Cr1 pairs at 3.89 Å, all of the Cr1–Cr2 pairs at 3.91 Å, all of the Cr1–Cr1 pairs at 3.94 Å, none of the Cr1–Cr2 pairs at 5.44 Å and none of the Cr2–Cr2 pairs at 14.31 Å)", "energy_meV_per_magnetic_atom": -94}, {"order": "spins opposed in all of the Cr1–Cr1 pairs at 3.89 Å, all of the Cr1–Cr2 pairs at 3.91 Å, all of the Cr1–Cr1 pairs at 3.94 Å, none of the Cr1–Cr2 pairs at 5.44 Å and all of the Cr2–Cr2 pairs at 14.31 Å", "energy_meV_per_magnetic_atom": -94}, {"order": "spins opposed in none of the Cr1–Cr1 pairs at 3.89 Å, all of the Cr1–Cr2 pairs at 3.91 Å, all of the Cr1–Cr1 pairs at 3.94 Å, all of the Cr1–Cr2 pairs at 5.44 Å and all of the Cr2–Cr2 pairs at 14.31 Å", "energy_meV_per_magnetic_atom": -75}, {"order": "parallel spins", "energy_meV_per_magnetic_atom": 0}]}, "ground_state": {"method": "r²SCAN+U", "program": "dft", "energy_above_hull_meV_per_atom": 22}, "notes_on_the_results": {"notes": ["By their coarse meshes of k-points, the list's energies can be several meV off.", "Spins are opposed in all of the Cr1–Cr1 pairs at 3.89 Å and in all of the Cr1–Cr2 pairs at 3.90 Å. The pairs that O bridges at over 140° are Cr–O–Cr at 3.89 Å (180°) and 3.94 Å (174 to 179°), all opposed.", "This is the lowest state found from 23 collinear starts. The list's distances and energies, per Cr, are from rougher runs with fewer k-points, on the structure relaxed from parallel spins. With the two compared states relaxed and with the full k-points, this state lies 97 meV per Cr below parallel spins. The list leaves out further states, from −75 up."]}}